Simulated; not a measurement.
{"formula": "Rb2Pu3RuO12", "space_group": "P2", "property": "refractive index and optical absorption", "method": {"name": "r²SCAN by independent particles, moved to HSE06's gap, without excitons, local fields, phonons or spin–orbit coupling", "program": "dft", "known_error": "We have no test on magnets, and in our tests on 54 other crystals with direct gaps over 1.2 eV, it missed the refractive index measured below the gap by 3% on average."}, "notes": ["Spin–orbit coupling, which is left out, splits a partly filled f shell, and may change the gap and this spectrum markedly.", "The onsets share the error of HSE06's gap. We have no test on such magnets, and in our tests on four magnetic dioxides of actinides HSE06 missed the measured gap by 0.3 eV on average.", "Coordinates of k are in the reciprocal axes of the conventional cell.", "The remaining notes are on the crystal's structure and ground state.", "A partly filled 5f shell has several states in r²SCAN, and a calculation can end in one that is up to 0.1 eV per atom above the lowest, with another gap and another ranking of the magnetic orders. An order of the 5f electrons can distort a crystal far more here than it really does: in our tests it strained a cubic one by 3.5%.", "r²SCAN puts the filled 5f levels of plutonium too high and the empty ones too low, so the real gap may be much wider than r²SCAN's, as it was by 1.5 to 2 eV in our tests of three dioxides.", "The magnetic orders were compared without spin–orbit coupling, which is strong on Ru, and can change which is lowest.", "r²SCAN can choose the wrong magnetic order, or give one to a crystal that really has none."], "caution": "Some of these results are doubtful; see the notes after them.", "values": {"refractive_index_at_long_wavelengths": 2.35, "electronic_permittivity": 5.51, "refractive_index_at_589_nm": 2.64, "refractive_index_at_589_nm_by_polarisation": {"along b": 2.47, "at 15° from c": 2.66, "at 13° from a": 2.79}, "birefringence_at_long_wavelengths": 0.137, "birefringence_at_589_nm": 0.324, "abbe_number": null, "onset_of_direct_absorption_at_1_per_μm_eV": 1.91, "onset_above_band_gap_eV": 0.03, "onset_of_direct_absorption_at_10_per_μm_eV": 2.47, "direct_absorption_at_589_nm_per_μm": 5.0, "efficiency_of_an_ideal_solar_cell_0.5_μm_thick_by_direct_absorption_percent": 24.2}, "structure": {"cell": {"a": 7.429, "b": 7.813, "c": 10.879, "beta": 91.79}, "sites": [["Rb", "2e", 0.2432, 0, 0.356], ["Rb", "2e", 0.2556, 0.4864, 0.1465], ["Pu", "1a", 0, 0.0307, 0], ["Pu", "1d", 0.5, 0.5368, 0.5], ["Pu", "2e", 0.25, 0.2847, 0.7494], ["Pu", "2e", 0.2501, 0.7851, 0.7499], ["Ru", "1b", 0, 0.5344, 0.5], ["Ru", "1c", 0.5, 0.0367, 0], ["O", "2e", 0.0474, 0.2288, 0.8677], ["O", "2e", 0.0483, 0.3683, 0.6161], ["O", "2e", 0.0495, 0.8335, 0.8626], ["O", "2e", 0.0698, 0.7239, 0.6205], ["O", "2e", 0.2394, 0.0554, 0.6785], ["O", "2e", 0.2397, 0.5505, 0.4354], ["O", "2e", 0.2604, 0.0252, 0.065], ["O", "2e", 0.2609, 0.5137, 0.8204], ["O", "2e", 0.4302, 0.8502, 0.8782], ["O", "2e", 0.4486, 0.7385, 0.6343], ["O", "2e", 0.4503, 0.2048, 0.8849], ["O", "2e", 0.4557, 0.3412, 0.6346]], "relaxed_in": "r²SCAN", "starting_structure": "a calculated one from the Alexandria database"}, "ground_state": {"method": "r²SCAN", "program": "dft", "energy_above_hull_meV_per_atom": 98, "magnetic_order": "ferromagnetic"}, "notes_on_the_results": {"notes": ["Every transition is moved up by 1.40 eV, which makes the least direct gap 1.89 eV, as in HSE06. That is also its band gap.", "The transition across r²SCAN's least direct gap, at the zone-boundary point k = (0.5, 0, −0.5), is forbidden or nearly so: its Kane energy 2|p|²/m is under 0.01 eV. The first transition at that point whose mean Kane energy is 1 eV or more lies 2.04 eV higher.", "Some polarisation reaches 1 per μm at 1.90 eV, and at 2.26 eV all of them do, a spread of 0.36 eV. The first polarisation lies at 33° from c and the last at 41° from a, 84° apart.", "Up to 9 eV, the mean ε₂, smoothed by 0.1 eV, has peaks of 5.4 at 4.0 eV and 4.4 at 7.0 eV.", "Light of 589 nm lies above the direct gap, so the index there is the real part of a complex one, which we haven't tested and which can change fast with the wavelength. The mean index rises by 0.0462 from 656 to 486 nm, for an Abbe number of 35.4, which doesn't count, since the crystal absorbs at or near those wavelengths.", "Sunlight (AM1.5G) offers 17.3 mA/cm² above the band gap of 1.89 eV, of which a film 500 nm thick on a mirror, with no reflection at its front, absorbs 16.6. With only the radiative loss of a perfect absorber with that gap, a film's efficiency would be 24.2%. That is as uncertain as the absorption near the edge.", "The shift exceeds the gap that it corrects, so the strength of the absorption near the edge is uncertain. Where that absorption is strong, the index is uncertain too, even at long wavelengths. In a magnet one shift for all transitions is crude, and those within an ion's own shell, which colour many such crystals, are missing. With Pu, spin–orbit coupling could lower the edge by anything from almost nothing to about 1.2 eV, and no value from this spectrum is corrected for that. If p, d or f levels of Pu form a band edge, spin–orbit coupling mixes them, which can brighten a weak or forbidden transition, though not one that parity forbids, and can shrink the spread between polarisations. r²SCAN misplaces the f levels of Pu, so the transitions from or to them are unreliable.", "HSE06 can hold up moments and open a false gap in a compound of a 4d or 5d metal that is really a metal, as many ruthenates and molybdates are.", "The remaining notes are on the crystal's structure and ground state.", "The crystal's relaxation began in space group R-3m with 18 atoms in the primitive cell, and didn't keep that symmetry.", "The ground state's moments on plutonium are the spins alone, without the orbital moments that spin–orbit coupling brings. The real moments on plutonium, and their order, may be quite different, or they may vanish.", "The ground state's band edges weren't searched for again with spin–orbit coupling, so its gap with that may be too wide."]}, "run_times": {"this_property": ["HSE06 single point with band energies, 2 runs (36 atoms, 12 k-points, bands at 8 k-points, spin-polarised): 27 to 75 min each on 32 vCPUs (Intel Xeon).", "PBEsol+U single point, 2 runs (36 atoms, 4 k-points, spin-polarised): 95 s to 2.6 min each on 4 vCPUs (Intel Xeon).", "PBEsol+U search for the lowest filling of the orbitals (36 atoms, 4 k-points, spin-polarised, light settings): 22 min on 4 vCPUs (Intel Xeon).", "HSE06 single point with band energies, with its SCF unconverged (36 atoms, 12 k-points, bands at 8 k-points, spin-polarised): 5.6 min on 32 vCPUs (Intel Xeon).", "r²SCAN single point with independent-particle optics, 2 runs (36 atoms, 75 k-points, spin-polarised): 14 min (1 k-point for the optics, 125 empty bands) and 46 min (208 empty bands, k·p interpolation between the k-points) on 32 vCPUs (Intel Xeon).", "Together these used 91 vCPU-hours."]}}